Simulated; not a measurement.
{"formula": "Ag2Zr(SeO3)2F2", "space_group": "Cmce", "property": "point defect", "of": {"defect": "Nb on Zr's site"}, "method": {"name": "r²SCAN supercell at one k-point, searched from several starting structures in PBEsol, relaxed in VASP, given its energies by single points in our DFT code, corrected for its size, and set against HSE06's band edges", "program": "VASP 6.6.1 for the supercells' structures, with our DFT code for their energies, our DFT code for the band edges and the permittivity, and pydefect 0.10.1 for the correction", "known_error": "Twenty donors' levels were 0.15 eV from measured ones on average, but the seven deeper than 0.1 eV were 0.4 off and the worst 1.4; formation energies were 0.5 eV off for Schottky and Frenkel pairs, nearly all in halides, and a like calculation of neutral oxygen vacancies was 0.8 eV off. All those tests but the oxygen vacancies' had VASP's energies for the supercells, and not our DFT code's. The cells weren't relaxed again in our DFT code, which would usually change the energies only slightly. A capture's relaxation and emission peak are more sensitive to that."}, "notes": ["Charges from +1 to −1 were calculated, in a supercell of 104 atoms whose images lie 9.7 Å apart. There, at one mean-value k-point, away from Γ, VASP relaxed 13 defect structures with PBEsol, and then, with r²SCAN, the best at each charge that the defect held. A relaxation stops, often at its first step in the second functional, once it is predicted to gain under 4 meV more in the first or 8 meV in the second, and that gain is counted. One that runs out of steps may have up to 50 meV left. The size correction (after Kumagai and Oba) uses a static permittivity of 8.8 to 10.7 by axis.", "Where Nb has a partly filled d or f shell, its levels are less sure, since r²SCAN misplaces such a shell.", "Each charge's spin was chosen at a k-point that splits degenerate levels, and in PBEsol unless another came close there, so a higher one may be the true one. Only the nearest neighbours are listed, so longer bonds may be left out. HSE06 often makes so wide a gap too narrow, by a few tenths of an eV or, in the widest, by over 2 eV, so levels may lie further from one edge or both than is given, and one just inside the true gap may be missed. The edges' error also passes into the formation energies of charged states, and of those with a shallow or localised carrier.", "The remaining notes are on the crystal's structure and ground state.", "r²SCAN puts Cu's and Ag's filled d levels too high, so such a compound's gap is typically 0.8 to 1.5 eV too narrow, and can close."], "structure": {"cell": {"a": 7.404, "b": 31.432, "c": 6.29}, "sites": [["Ag", "8d", 0.2204, 0, 0], ["Ag", "8e", 0.25, 0.2328, 0.25], ["Zr", "8e", 0.25, 0.1193, 0.25], ["Se", "8f", 0, 0.0756, 0.6623], ["Se", "8f", 0, 0.182, 0.8721], ["O", "8f", 0, 0.0243, 0.7364], ["O", "8f", 0, 0.2353, 0.9161], ["O", "16g", 0.183, 0.0741, 0.491], ["O", "16g", 0.1823, 0.1685, 0.0259], ["F", "8f", 0, 0.0933, 0.1215], ["F", "8f", 0, 0.1453, 0.3869]], "relaxed_in": "r²SCAN", "starting_structure": "a measured one from the Crystallography Open Database"}, "values": {"host_band_gap_eV": 3.75, "stable_charges": [1, -1], "further_charges_may_be_stable": true, "transition_levels": [{"charges": "+1/-1", "above_valence_band_eV": 2.31, "below_conduction_band_eV": 1.45}], "formation_energy_with_fermi_level_at_valence_band_top_eV": {"+1": -0.62, "0": 1.7, "-1": 3.99}, "formation_energy_with_fermi_level_in_mid_gap_eV": 1.26, "growth_for_these_energies": {"chemical_potentials_from_elements_at_0_K_eV": {"Nb": -7.67, "Zr": -9.65}, "in_equilibrium_with": ["solid ZrF₄ from the Materials Project", "solid Zr(SeO₃)₂ (structure by analogy)", "solid AgSe₂ (structure by analogy)", "solid Ag₂Se from the Materials Project", "solid Ag₂Nb₄O₇(SeO₃)₄ (structure by analogy)"]}, "capture_of_a_carrier": {"charge_before": -1, "captures": "hole", "zero_phonon_line_eV": 2.29, "relaxation_energy_eV": null, "mean_phonon_energy_meV": null, "huang_rhys_factor": null, "classical_barrier_to_nonradiative_capture_eV": null, "emission_peak_if_radiative_eV": null, "emission_width_at_300_K_eV": null}}, "ground_state": {"method": "r²SCAN", "program": "our DFT code", "energy_above_hull_meV_per_atom": 0, "magnetic_order": "none"}, "notes_on_the_results": {"notes": ["Aligned by the mean electrostatic potential, HSE06's valence-band top lies 0.83 eV below r²SCAN's, and its conduction-band bottom 0.44 eV above r²SCAN's, whose gap is 2.48 eV with the supercell's settings. Unless it is said below, a deep level stays put while those edges move, so its depth changes by that edge's shift.", "The formation energies and levels are from single points in our DFT code with r²SCAN, at the same k-point, on the structures that VASP relaxed: the perfect cell's and the defect's at charges of +1, 0 and −1. The elements' energies are our DFT code's too, as the chemical potentials are. The structures, the spins, the orbitals that decide which states count and the relaxation that follows a capture are VASP's. So are r²SCAN's own gap and band edges above, and the energy by which the perfect crystal traps a carrier, which therefore compares only roughly with the energies here.", "The level (+1/−1) takes more than one electron at once, but there the charge 0 lies 0.01 eV higher, so near that a negative U isn't shown.", "At a charge of +1, it has 4 O at 2.02 to 2.05 Å and 4 F at 2.13 to 2.18 Å, where Zr had 4 O at 2.14 Å and 4 F at 2.19 Å. At a charge of −1, it has 4 O at 1.76 to 2.21 Å and 4 F at 2.15 to 2.36 Å, where Zr had 4 O at 2.14 Å and 4 F at 2.19 Å, and one Se atom has moved 0.9 Å away from the defect's site.", "By these energies the crystal can't form from F₂ and O₂ at 1000 K and 1 bar (−1.09 eV for F and −1.10 eV for O), so the growth that needs the least of those gases is taken, whether or not it is the best.", "At a charge of −1 the defect can capture a hole from the valence-band top, which frees 2.29 eV. The energy that the atoms then give to phonons is uncertain, since before they move the captured carrier may lie partly in a band, so it isn't given, and nor is what follows from it. Any error in HSE06's gap passes into these energies. This capture is at the level (0/−1), 2.29 eV above the valence-band top and 1.46 eV below the conduction-band bottom. That isn't among the levels above, since the state at a charge of 0 misses being stable by 0.01 eV where it comes nearest. In that state, with one unpaired electron and 90% of the atoms' spin on one Nb, it has 4 O at 2.13 Å and 4 F at 2.15 to 2.18 Å, where Zr had 4 O at 2.14 Å and 4 F at 2.19 Å. Transitions within Nb's own d or f shells weren't calculated. The hole is taken from its band's edge, though by this method it first traps itself in this crystal, by 0.61 eV, which would lower the zero-phonon line by as much.", "With the Fermi level less than 0.62 eV above the valence-band top its energy is below zero, so it would form until it had pushed the Fermi level back."]}, "run_times": {"this_property": ["Our DFT code, r²SCAN single point (52 atoms, 12 k-points): 22 s on 4 vCPUs (AMD EPYC).", "Our DFT code, HSE06 single point (52 atoms, 12 k-points): 2.9 min on 32 vCPUs (AMD EPYC).", "Our DFT code, r²SCAN single point with band energies (52 atoms, 32 k-points, bands at 4 k-points): 14 s on 16 vCPUs (AMD EPYC).", "Our DFT code, r²SCAN DFPT Γ-point phonons, permittivity and Born charges with their ground state (52 atoms, 32 k-points, further k-points of its own for the field's response): 7.3 min on 16 vCPUs (AMD EPYC).", "pydefect, finite-size charge corrections, 15 runs: 2 to 3 s each on 4 vCPUs (AMD EPYC), summing to 34 s.", "Our DFT code, r²SCAN single point, 4 runs (104 atoms, 1 k-point): from 40 s (charged cell) to 9.8 min (spin-polarised) on 4 vCPUs (Intel Xeon), summing to 13 min.", "Its runs, timed or not, include those on the perfect crystal, and any on an element, but not those behind its hull of competing phases."]}}